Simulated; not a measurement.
{"formula": "V3W3Mo2", "space_group": "Immm", "property": "optical response and colour of a metal", "method": {"name": "r²SCAN", "program": "dft", "known_error": "In our tests on 21 metals, its reflectance near 633 nm missed the measured one by 4 percentage points in the median, but by 19 to 28 in copper, TiN and AuAl₂, and in an earlier test by 38 in VN."}, "notes": ["The spectrum is that of independent particles, without local fields or spin–orbit coupling. The free electrons' damping isn't calculated, but taken as 0.1 eV. The transitions between bands are smeared by 0.1 eV, and their lifetimes, which would smooth peaks and dips, are left out.", "A reflectance is a flat surface's at normal incidence, and the colour is that of its mirror reflection in daylight. They and ε are means over polarisations. The film is free-standing and has that mean ε, and the sunlight is AM1.5G. The sphere is far smaller than the wavelength, and a value for a range is a mean over photon energy.", "The lowest plasmon is taken as the first energy at which ε₁ rises through zero with an ε₂ under 2, or under 5 if that zero is sharp. The strongest peak of energy loss can lie far higher. Over 8 eV ε₁ often grazes zero, so the plasmon can be many eV wide, and another zero could have counted. Its energy hasn't been tested against measurement."], "structure": {"cell": {"a": 3.093, "b": 4.38, "c": 17.399}, "sites": [["V", "2a", 0, 0, 0], ["V", "4j", 0.5, 0, 0.3766], ["W", "2c", 0.5, 0.5, 0], ["W", "4j", 0.5, 0, 0.1235], ["Mo", "4i", 0, 0, 0.2501]], "relaxed_in": "r²SCAN", "starting_structure": "a calculated one from the Alexandria database"}, "values": {"unscreened_plasma_energy_of_free_electrons_eV": 6.74, "least_unscreened_plasma_energy_over_polarisations_eV": 5.8, "polarisation_of_plasmon_and_onset": "along a", "lowest_plasmon_eV": 12.19, "interband_onset_eV": null, "reflectance_percent": {"450 nm": 57, "550 nm": 57, "633 nm": 60, "650 nm": 60}, "permittivity_at_633_nm": {"ε1": -2.1, "ε2": 27}, "interband_ε2": {"0.5 eV": 60, "0.75 eV": 40, "1 eV": 35, "1.25 eV": 36, "1.5 eV": 32, "2 eV": 26, "3 eV": 21, "5 eV": 20}, "plasmonic_quality_−ε1/ε2_at_633_nm": 0.08, "colour_CIELAB": {"L*": 80, "a*": 2, "b*": 0, "C*": 2}, "sunlight_absorbed_by_an_opaque_piece_percent": 35, "daylight_through_a_10_nm_film_percent": 17, "width_of_hyperbolic_range_eV": 0.0, "absorption_of_a_small_sphere_in_water_um2_per_um3": {"400 to 700 nm": 11, "700 to 1350 nm": 4.0}, "mean_interband_ε2_from_800_to_2500_nm": 38}, "ground_state": {"method": "r²SCAN", "program": "dft", "energy_above_hull_meV_per_atom": 16, "magnetic_order": "none"}, "notes_on_the_results": {"notes": ["The free electrons' plasma energy is 6.74 eV (7.2 along a, 7.1 along b and 5.8 along c). The plasmon is given for light polarised along a, where the crystal conducts best. That polarisation's ε₁ first rises through zero at 2.29 eV, but with an ε₂ of 25 that is too damped to count as a plasmon. The lowest zero that is sharp, or has little loss, is the plasmon at 12.19 eV.", "For light polarised along a, the ε₂ of the transitions between bands is already over 1 at 0.3 eV, the lowest energy that is looked at, so no onset is given. A clear window, in which it stays under 1 just above the plasmon, is looked for only where the plasmon lies under 5 eV.", "The absorption of a small sphere of it in water has no strong, clear peak between 0.5 and 5 eV, but rises to 26 μm² per μm³ by 5 eV. The sphere's plasmon needs ε₁ near −3.5 and a small ε₂.", "From 3.01 eV to 3.32 eV, ε₁ is negative for one polarisation and positive for another, and that is the widest of several such stretches. But to count as hyperbolic it has to be larger in size than ε₂ in both, and no such range is 0.05 eV wide. Within that stretch it comes nearest at 3.19 eV, where ε is −0.93 + 20i along a, 0.97 + 20i along b and −0.53 + 21i along c."]}, "run_times": {"this_property": ["r²SCAN single point with independent-particle optics (8 atoms, 512 k-points, 134 bands, k·p interpolation between the k-points): 3.0 min on 4 vCPUs (AMD EPYC)."]}}